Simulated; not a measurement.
{"formula": "Na2CuH3", "space_group": "Cmce", "property": "point defect", "of": {"defect": "Co on Cu's site"}, "method": {"name": "r²SCAN supercell at one k-point, searched from several starting structures in PBEsol, corrected for its size, and set against HSE06's band edges", "program": "VASP 6.6.1, with our DFT code for the band edges and the permittivity, and pydefect 0.10.1 for the correction", "known_error": "Twenty-nine levels of Ti to Cu, nearly all in tetrahedral semiconductors, were 0.2 eV from measured ones on average, but both in gaps of over 3.5 eV were 0.8 too high; formation energies were 0.5 eV off for Schottky and Frenkel pairs, nearly all in halides, and a like calculation of neutral oxygen vacancies was 0.8 eV off."}, "notes": ["Charges from +4 to −2 were calculated, in a supercell of 96 atoms whose images lie 10.1 Å apart. There, at one mean-value k-point, away from Γ, VASP relaxed 36 defect structures with PBEsol, and then, with r²SCAN, the best at each charge that the defect held. A relaxation stops, often at its first step in the second functional, once it is predicted to gain under 4 meV more in the first or 8 meV in the second, and that gain is counted. One that runs out of steps may have up to 50 meV left. The size correction (after Kumagai and Oba) uses a static permittivity of 9.9 to 12.4 by axis.", "The remaining notes are on the crystal's structure and ground state.", "The gap in r²SCAN is typically 20 to 30% too narrow, by our tests."], "caution": "Some of these results are doubtful; see the notes after them.", "values": {"host_band_gap_eV": 3.65, "stable_charges": [2, 1, 0, -1], "transition_levels": [{"charges": "+2/+1", "above_valence_band_eV": 0.18, "below_conduction_band_eV": 3.46}, {"charges": "+1/0", "above_valence_band_eV": 1.34, "below_conduction_band_eV": 2.31}, {"charges": "0/-1", "above_valence_band_eV": 2.71, "below_conduction_band_eV": 0.94}], "formation_energy_with_fermi_level_at_valence_band_top_eV": {"+2": -0.02, "+1": 0.16, "0": 1.5, "-1": 4.21, "-2": 7.86}, "formation_energy_with_fermi_level_in_mid_gap_eV": 1.5, "growth_for_these_energies": {"chemical_potentials_from_elements_at_0_K_eV": {"Co": -0.78, "Cu": 0.0}, "in_equilibrium_with": ["elemental Cu", "solid NaH from the Materials Project", "solid Na₃CoH₆ from OQMD"]}, "unpaired_electrons": {"+2": 0, "+1": 1, "0": 2, "-1": 1}, "capture_of_a_carrier": {"charge_before": 1, "captures": "electron", "zero_phonon_line_eV": 2.31, "relaxation_energy_eV": 0.95, "mean_phonon_energy_meV": null, "huang_rhys_factor": null, "classical_barrier_to_nonradiative_capture_eV": null, "emission_peak_if_radiative_eV": 1.36, "emission_width_at_300_K_eV": 0.69}}, "structure": {"cell": {"a": 5.058, "b": 9.865, "c": 11.423}, "sites": [["Na", "8f", 0, 0.0472, 0.1527], ["Na", "8f", 0, 0.1508, 0.5708], ["Cu", "8f", 0, 0.2462, 0.3298], ["H", "8e", 0.25, 0.303, 0.25], ["H", "8f", 0, 0.0868, 0.366], ["H", "8f", 0, 0.1553, 0.9456]], "relaxed_in": "r²SCAN", "starting_structure": "a guess, made by putting other elements into another crystal's structure, and relaxing or resizing it with learned potentials"}, "ground_state": {"method": "r²SCAN", "program": "our DFT code", "energy_above_hull_meV_per_atom": 0, "magnetic_order": "none"}, "notes_on_the_results": {"notes": ["Aligned by the mean electrostatic potential, HSE06's valence-band top lies 0.68 eV below r²SCAN's, and its conduction-band bottom 0.06 eV above r²SCAN's, whose gap is 2.90 eV with the supercell's settings. Unless it is said below, a deep level stays put while those edges move, so its depth changes by that edge's shift.", "At a charge of +2, it has 5 H at 1.53 to 1.61 Å, where Cu had 4 H at 1.63 to 1.66 Å, and lies 0.4 Å off the site, and one H atom has moved 1.8 Å towards the defect's site. At a charge of +1, with one unpaired electron and 87% of the atoms' spin on one Co, it has 5 H at 1.58 to 1.72 Å, where Cu had 4 H at 1.63 to 1.66 Å, and lies 0.4 Å off the site, and one H atom has moved 1.7 Å towards the defect's site. At a charge of 0, with two unpaired electrons and 93% of the atoms' spin on one Co, it has 4 H at 1.66 to 1.70 Å, where Cu had 4 H at 1.63 to 1.66 Å. At a charge of −1, with one unpaired electron and 93% of the atoms' spin on one Co, it has 4 H at 1.62 to 1.70 Å, where Cu had 4 H at 1.63 to 1.66 Å.", "By these energies the crystal can't form from H₂ at 1000 K and 1 bar (−0.71 eV for H), so the growth that needs the least of that gas is taken, whether or not it is the best.", "At a charge of +1 the defect can capture an electron from the conduction-band bottom, which frees 2.31 eV. The atoms then rearrange, by 5.5 amu^½ Å in mass-weighted distance, and give 0.95 eV to phonons, so the emission peaks at 1.36 eV. Of that relaxation, 0.26 eV is the correction for the cell's size, mostly for the ions' polarisation beyond it. The motion and its forces are only those within the cell. An atom moves by 1.5 Å or more, so that distance is too long if a like site lies nearer. By the forces that set off that motion, the phonons' mean energy is 82 meV, and so the Huang–Rhys factor is 12. That makes the band 0.66 eV wide at half its height in the cold, and 0.69 eV at 300 K. The two states' parabolas cross 0.49 eV up, which is the classical barrier to capture without light. Any error in HSE06's gap passes into these energies. One pair of parabolas doesn't describe so long a move, so the phonons' energy, the Huang–Rhys factor and the barrier can't be trusted. This isn't the light of a transition within Co's own d or f shells, which wasn't calculated. In our tests in GaN, this method's emission peaks were 0.15 to 0.9 eV too low.", "Where Co has a partly filled d or f shell, its levels are less sure, since r²SCAN misplaces such a shell. That near the valence-band top, and at so high a charge, (+2/+1) may not lie in the gap at all, given the error of the correction for the cell's size.", "With the Fermi level less than 0.01 eV above the valence-band top its energy is below zero, so it would form until it had pushed the Fermi level back.", "The level (+2/+1) lies inside r²SCAN's own valence band, and would leave the gap if it moved with that edge to HSE06's. By this method, the last hole at a charge of +2 is bound hardly more deeply, if at all, than one that traps itself in the perfect crystal, which gains perhaps 0.16 eV with its self-interaction avoided. So it may belong or pass to the host, and that charge may not be stable. Only the nearest neighbours are listed, so longer bonds may be left out. HSE06 often makes so wide a gap too narrow, by a few tenths of an eV or, in the widest, by over 2 eV, so levels may lie further from one edge or both than is given, and one just inside the true gap may be missed. The edges' error also passes into the formation energies of charged states, and of those with a shallow or localised carrier.", "The remaining notes are on the crystal's structure and ground state.", "Learned potentials relaxed some other structures of this formula and put them higher, and DFT didn't calculate them, so one may still be lower."]}, "run_times": {"this_property": ["Our DFT code, r²SCAN single point (24 atoms, 30 k-points): 9 s on 4 vCPUs (Intel Xeon).", "Our DFT code, HSE06 single point with band energies (24 atoms, 30 k-points, bands at 2 k-points): 54 s on 16 vCPUs (AMD EPYC).", "Our DFT code, r²SCAN single point with band energies (24 atoms, 108 k-points, bands at 4 k-points): 18 s on 4 vCPUs (Intel Xeon).", "Our DFT code, r²SCAN DFPT Γ-point phonons, permittivity and Born charges with their ground state (24 atoms, 81 k-points, further k-points of its own for the field's response): 84 s on 16 vCPUs (Intel Xeon).", "pydefect, finite-size charge corrections, 33 runs: 2 to 3 s each on 4 vCPUs (AMD EPYC), summing to 70 s.", "Its runs, timed or not, include those on the perfect crystal, and any on an element, but not those behind its hull of competing phases."]}}